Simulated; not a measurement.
{"formula": "C10H5FO3", "space_group": "P-1", "property": "Bader charges", "method": {"name": "r²SCAN+rVV10, with Bader's analysis of the density", "program": "our DFT code", "known_error": "In our tests on over 100 crystals, our DFT code's and VASP's mean charges of an element differed by 0.01 e in the median, and by about 0.3 e at most, in perchlorates, where our DFT code's match a calculation with all the electrons."}, "notes": ["Sites are numbered by element in the order of the structure's list, and are given only where an element's atoms differ by 0.05 e or more.", "A Bader charge is not an oxidation state: in a salt it's usually smaller, and in an alloy it also counts how the atoms share the space.", "Our own script averages the atoms' charges, and gives any maximum of the density on a bond between two like atoms of a non-metal or metalloid to those atoms.", "The remaining notes are on the crystal's structure and ground state.", "In a crystal of molecules, the gap in r²SCAN+rVV10 was typically 35 to 45% narrower than by G₀W₀ in our tests."], "structure": {"cell": {"a": 5.577, "b": 8.312, "c": 8.821, "alpha": 112.1, "beta": 99.33, "gamma": 96.11}, "sites": [["C", "2i", 0.0277, 0.214, 0.475], ["C", "2i", 0.0414, 0.911, 0.6966], ["C", "2i", 0.0855, 0.5386, 0.3075], ["C", "2i", 0.0969, 0.9479, 0.2235], ["C", "2i", 0.1264, 0.4662, 0.8002], ["C", "2i", 0.1318, 0.666, 0.4702], ["C", "2i", 0.2392, 0.2251, 0.5919], ["C", "2i", 0.2493, 0.9071, 0.7989], ["C", "2i", 0.2896, 0.3502, 0.7548], ["C", "2i", 0.4068, 0.7816, 0.7405], ["H", "2i", 0.009, 0.865, 0.0903], ["H", "2i", 0.2095, 0.4462, 0.2687], ["H", "2i", 0.306, 1.0027, 0.928], ["H", "2i", 0.3637, 0.134, 0.554], ["H", "2i", 0.4528, 0.3588, 0.8447], ["O", "2i", 0.286, 0.9207, 0.2911], ["O", "2i", 0.3408, 0.6669, 0.5749], ["O", "2i", 0.4052, 0.2306, 0.1758], ["F", "2i", 0.1798, 0.5918, 0.9573]], "relaxed_in": "r²SCAN+rVV10", "starting_structure": "a measured one from the Crystallography Open Database"}, "values": {"mean_charges_e": {"C": 0.36, "H": 0.13, "O": -1.18, "F": -0.69}, "charges_of_unlike_sites_e": {"C1": 0.03, "C2": -0.02, "C3": 0.05, "C4": 1.05, "C5": 0.48, "C6": 0.49, "C7": 0.0, "C8": -0.02, "C9": 0.01, "C10": 1.53, "H1": 0.07, "H2": 0.17, "H3": 0.14, "H4": 0.14, "H5": 0.12, "O1": -1.17, "O2": -1.16, "O3": -1.22}, "mean_basin_volumes_Å3": {"C": 9.1, "H": 5.7, "O": 16.1, "F": 15.2}}, "ground_state": {"method": "r²SCAN+rVV10", "program": "our DFT code", "energy_above_hull_meV_per_atom": 298, "magnetic_order": "none"}, "notes_on_the_results": {"notes": ["The remaining notes are on the crystal's structure and ground state.", "Its volume ends 8% smaller than in the measured structure from which it began. The calculation leaves out thermal and zero-point expansion."]}, "run_times": {"this_property": ["Our DFT code, r²SCAN+rVV10 single point with Bader charges (38 atoms, 112 k-points): 32 s on 16 vCPUs (AMD EPYC)."]}}